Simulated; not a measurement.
{"formula": "Sr2Zn(OH)6", "space_group": "P2_1/c", "property": "infrared spectrum", "method": {"name": "r²SCAN, from the harmonic vibrations at Γ and the Born charges", "program": "dft", "known_error": "In our tests of r²SCAN on 200 measured infrared and Raman lines of 41 crystals, half of the frequencies were within 1.6% and nine in ten within 7%, soft ones worst, but no intensity was compared with a measurement."}, "notes": ["By symmetry, the optical modes are 21Ag + 21Bg, seen in Raman spectra alone; and 23Au + 22Bu, seen in infrared spectra alone.", "Only a few kinds of bond are examined in naming a mode's motion, so it may also stretch others.", "The lines are at their harmonic, transverse frequencies. Stability away from Γ wasn't calculated. Intensities are areas, averaged over directions and for a mole of the formula as it's written. A relative one has the largest as 100, and is null where symmetry forbids the line. Brackets give the direction of the field that is absorbed. Only the main shares of the kinetic energy are given.", "Harmonic stretches of bonds to H lie several per cent above the real ones.", "The remaining notes are on the crystal's structure and ground state.", "The gap in r²SCAN is typically 20 to 30% too narrow, by our tests."], "values": {"infrared_active_lines": 45, "strongest_line_cm-1": 3668, "its_intensity_km_per_mol": 997, "total_intensity_km_per_mol": 7422, "highest_polar_longitudinal_frequency_cm-1": 3685, "lines": [{"frequency_cm-1": 49, "symmetry": "Bu (⊥ b)", "relative_intensity": 26, "raman_active": false, "kinetic_energy": "Zn 58%, O 25%, Sr 17%", "motion": "stretches Zn–O"}, {"frequency_cm-1": 53, "symmetry": "Au (∥ b)", "relative_intensity": 4, "raman_active": false, "kinetic_energy": "Zn 64%, Sr 22%", "motion": "stretches Zn–O"}, {"frequency_cm-1": 94, "symmetry": "Ag", "relative_intensity": null, "raman_active": true, "kinetic_energy": "Sr 89%"}, {"frequency_cm-1": 95, "symmetry": "Bg", "relative_intensity": null, "raman_active": true, "kinetic_energy": "Sr 86%"}, {"frequency_cm-1": 96, "symmetry": "Au (∥ b)", "relative_intensity": 0, "raman_active": false, "kinetic_energy": "Sr 62%, O 19%, Zn 18%"}, {"frequency_cm-1": 112, "symmetry": "Bu (⊥ b)", "relative_intensity": 18, "raman_active": false, "kinetic_energy": "Sr 39%, Zn 31%, O 28%"}, {"frequency_cm-1": 117, "symmetry": "Ag", "relative_intensity": null, "raman_active": true, "kinetic_energy": "Sr 87%"}, {"frequency_cm-1": 117, "symmetry": "Au (∥ b)", "relative_intensity": 0, "raman_active": false, "kinetic_energy": "Sr 41%, Zn 39%, O 18%"}, {"frequency_cm-1": 118, "symmetry": "Ag", "relative_intensity": null, "raman_active": true, "kinetic_energy": "Sr 94%"}, {"frequency_cm-1": 127, "symmetry": "Bg", "relative_intensity": null, "raman_active": true, "kinetic_energy": "Sr 76%, O 22%"}, {"frequency_cm-1": 139, "symmetry": "Bu (⊥ b)", "relative_intensity": 26, "raman_active": false, "kinetic_energy": "O 47%, Sr 27%, Zn 24%"}, {"frequency_cm-1": 140, "symmetry": "Bg", "relative_intensity": null, "raman_active": true, "kinetic_energy": "Sr 93%"}, {"frequency_cm-1": 145, "symmetry": "Au (∥ b)", "relative_intensity": 0, "raman_active": false, "kinetic_energy": "Sr 39%, O 35%, Zn 25%"}, {"frequency_cm-1": 149, "symmetry": "Bu (⊥ b)", "relative_intensity": 2, "raman_active": false, "kinetic_energy": "Zn 54%, Sr 27%, O 17%"}, {"frequency_cm-1": 154, "symmetry": "Ag", "relative_intensity": null, "raman_active": true, "kinetic_energy": "O 95%", "motion": "shifts OH groups"}, {"frequency_cm-1": 160, "symmetry": "Au (∥ b)", "relative_intensity": 0, "raman_active": false, "kinetic_energy": "Zn 52%, O 24%, Sr 23%"}, {"frequency_cm-1": 169, "symmetry": "Bu (⊥ b)", "relative_intensity": 23, "raman_active": false, "kinetic_energy": "Sr 60%, O 30%"}, {"frequency_cm-1": 171, "symmetry": "Au (∥ b)", "relative_intensity": 24, "raman_active": false, "kinetic_energy": "O 45%, Sr 40%"}, {"frequency_cm-1": 173, "symmetry": "Bg", "relative_intensity": null, "raman_active": true, "kinetic_energy": "O 96%", "motion": "shifts OH groups"}, {"frequency_cm-1": 193, "symmetry": "Ag", "relative_intensity": null, "raman_active": true, "kinetic_energy": "O 92%", "motion": "shifts OH groups"}, {"frequency_cm-1": 197, "symmetry": "Bg", "relative_intensity": null, "raman_active": true, "kinetic_energy": "O 86%", "motion": "shifts OH groups"}, {"frequency_cm-1": 209, "symmetry": "Bg", "relative_intensity": null, "raman_active": true, "kinetic_energy": "O 95%", "motion": "shifts OH groups"}, {"frequency_cm-1": 214, "symmetry": "Au (∥ b)", "relative_intensity": 7, "raman_active": false, "kinetic_energy": "O 86%", "motion": "shifts OH groups"}, {"frequency_cm-1": 217, "symmetry": "Ag", "relative_intensity": null, "raman_active": true, "kinetic_energy": "O 94%", "motion": "shifts OH groups"}, {"frequency_cm-1": 220, "symmetry": "Bu (⊥ b)", "relative_intensity": 11, "raman_active": false, "kinetic_energy": "O 90%", "motion": "shifts OH groups"}, {"frequency_cm-1": 234, "symmetry": "Bu (⊥ b)", "relative_intensity": 34, "raman_active": false, "kinetic_energy": "O 70%, Zn 24%", "motion": "shifts OH groups"}, {"frequency_cm-1": 235, "symmetry": "Bg", "relative_intensity": null, "raman_active": true, "kinetic_energy": "O 85%", "motion": "shifts OH groups"}, {"frequency_cm-1": 244, "symmetry": "Ag", "relative_intensity": null, "raman_active": true, "kinetic_energy": "O 96%", "motion": "shifts OH groups"}, {"frequency_cm-1": 249, "symmetry": "Ag", "relative_intensity": null, "raman_active": true, "kinetic_energy": "O 93%", "motion": "shifts OH groups"}, {"frequency_cm-1": 251, "symmetry": "Au (∥ b)", "relative_intensity": 3, "raman_active": false, "kinetic_energy": "O 89%", "motion": "shifts OH groups"}, {"frequency_cm-1": 261, "symmetry": "Bu (⊥ b)", "relative_intensity": 9, "raman_active": false, "kinetic_energy": "O 72%, Sr 16%", "motion": "shifts OH groups"}, {"frequency_cm-1": 265, "symmetry": "Au (∥ b)", "relative_intensity": 3, "raman_active": false, "kinetic_energy": "O 83%", "motion": "shifts OH groups"}, {"frequency_cm-1": 270, "symmetry": "Bu (⊥ b)", "relative_intensity": 17, "raman_active": false, "kinetic_energy": "O 80%", "motion": "shifts OH groups"}, {"frequency_cm-1": 272, "symmetry": "Bg", "relative_intensity": null, "raman_active": true, "kinetic_energy": "O 92%", "motion": "shifts OH groups"}, {"frequency_cm-1": 276, "symmetry": "Au (∥ b)", "relative_intensity": 27, "raman_active": false, "kinetic_energy": "O 76%, Zn 18%", "motion": "shifts OH groups"}, {"frequency_cm-1": 280, "symmetry": "Ag", "relative_intensity": null, "raman_active": true, "kinetic_energy": "O 85%", "motion": "shifts OH groups"}, {"frequency_cm-1": 304, "symmetry": "Ag", "relative_intensity": null, "raman_active": true, "kinetic_energy": "O 91%", "motion": "shifts OH groups"}, {"frequency_cm-1": 306, "symmetry": "Bu (⊥ b)", "relative_intensity": 8, "raman_active": false, "kinetic_energy": "O 89%", "motion": "shifts OH groups"}, {"frequency_cm-1": 312, "symmetry": "Au (∥ b)", "relative_intensity": 3, "raman_active": false, "kinetic_energy": "O 88%", "motion": "shifts OH groups"}, {"frequency_cm-1": 318, "symmetry": "Ag", "relative_intensity": null, "raman_active": true, "kinetic_energy": "O 93%", "motion": "shifts OH groups"}, {"frequency_cm-1": 325, "symmetry": "Au (∥ b)", "relative_intensity": 0, "raman_active": false, "kinetic_energy": "O 91%", "motion": "shifts OH groups"}, {"frequency_cm-1": 333, "symmetry": "Bg", "relative_intensity": null, "raman_active": true, "kinetic_energy": "O 88%", "motion": "shifts OH groups"}, {"frequency_cm-1": 337, "symmetry": "Bg", "relative_intensity": null, "raman_active": true, "kinetic_energy": "O 89%", "motion": "shifts OH groups"}, {"frequency_cm-1": 344, "symmetry": "Au (∥ b)", "relative_intensity": 3, "raman_active": false, "kinetic_energy": "O 81%", "motion": "shifts OH groups"}, {"frequency_cm-1": 347, "symmetry": "Bu (⊥ b)", "relative_intensity": 0, "raman_active": false, "kinetic_energy": "O 81%", "motion": "shifts OH groups"}, {"frequency_cm-1": 361, "symmetry": "Bg", "relative_intensity": null, "raman_active": true, "kinetic_energy": "O 89%", "motion": "shifts OH groups"}, {"frequency_cm-1": 374, "symmetry": "Bu (⊥ b)", "relative_intensity": 6, "raman_active": false, "kinetic_energy": "O 90%", "motion": "shifts OH groups"}, {"frequency_cm-1": 421, "symmetry": "Bu (⊥ b)", "relative_intensity": 4, "raman_active": false, "kinetic_energy": "O 86%", "motion": "shifts OH groups"}, {"frequency_cm-1": 422, "symmetry": "Au (∥ b)", "relative_intensity": 13, "raman_active": false, "kinetic_energy": "O 82%", "motion": "shifts OH groups"}, {"frequency_cm-1": 429, "symmetry": "Bg", "relative_intensity": null, "raman_active": true, "kinetic_energy": "O 93%", "motion": "shifts OH groups"}, {"frequency_cm-1": 433, "symmetry": "Ag", "relative_intensity": null, "raman_active": true, "kinetic_energy": "O 97%", "motion": "shifts OH groups"}, {"frequency_cm-1": 631, "symmetry": "Ag", "relative_intensity": null, "raman_active": true, "kinetic_energy": "H 96%", "motion": "turns OH groups"}, {"frequency_cm-1": 658, "symmetry": "Bg", "relative_intensity": null, "raman_active": true, "kinetic_energy": "H 92%", "motion": "turns OH groups"}, {"frequency_cm-1": 692, "symmetry": "Bu (⊥ b)", "relative_intensity": 7, "raman_active": false, "kinetic_energy": "H 98%", "motion": "turns OH groups"}, {"frequency_cm-1": 699, "symmetry": "Au (∥ b)", "relative_intensity": 8, "raman_active": false, "kinetic_energy": "H 99%", "motion": "turns OH groups"}, {"frequency_cm-1": 700, "symmetry": "Bg", "relative_intensity": null, "raman_active": true, "kinetic_energy": "H 97%", "motion": "turns OH groups"}, {"frequency_cm-1": 700, "symmetry": "Ag", "relative_intensity": null, "raman_active": true, "kinetic_energy": "H 97%", "motion": "turns OH groups"}, {"frequency_cm-1": 719, "symmetry": "Bu (⊥ b)", "relative_intensity": 54, "raman_active": false, "kinetic_energy": "H 97%", "motion": "turns OH groups"}, {"frequency_cm-1": 737, "symmetry": "Bg", "relative_intensity": null, "raman_active": true, "kinetic_energy": "H 92%", "motion": "turns OH groups"}, {"frequency_cm-1": 742, "symmetry": "Au (∥ b)", "relative_intensity": 9, "raman_active": false, "kinetic_energy": "H 92%", "motion": "turns OH groups"}, {"frequency_cm-1": 757, "symmetry": "Au (∥ b)", "relative_intensity": 4, "raman_active": false, "kinetic_energy": "H 95%", "motion": "turns OH groups"}, {"frequency_cm-1": 757, "symmetry": "Bu (⊥ b)", "relative_intensity": 7, "raman_active": false, "kinetic_energy": "H 93%", "motion": "turns OH groups"}, {"frequency_cm-1": 761, "symmetry": "Ag", "relative_intensity": null, "raman_active": true, "kinetic_energy": "H 91%", "motion": "turns OH groups"}, {"frequency_cm-1": 781, "symmetry": "Au (∥ b)", "relative_intensity": 33, "raman_active": false, "kinetic_energy": "H 96%", "motion": "turns OH groups"}, {"frequency_cm-1": 823, "symmetry": "Bu (⊥ b)", "relative_intensity": 3, "raman_active": false, "kinetic_energy": "H 95%", "motion": "turns OH groups"}, {"frequency_cm-1": 825, "symmetry": "Ag", "relative_intensity": null, "raman_active": true, "kinetic_energy": "H 97%", "motion": "turns OH groups"}, {"frequency_cm-1": 830, "symmetry": "Bg", "relative_intensity": null, "raman_active": true, "kinetic_energy": "H 97%", "motion": "turns OH groups"}, {"frequency_cm-1": 874, "symmetry": "Bu (⊥ b)", "relative_intensity": 31, "raman_active": false, "kinetic_energy": "H 96%", "motion": "turns OH groups"}, {"frequency_cm-1": 897, "symmetry": "Au (∥ b)", "relative_intensity": 0, "raman_active": false, "kinetic_energy": "H 95%", "motion": "turns OH groups"}, {"frequency_cm-1": 927, "symmetry": "Bg", "relative_intensity": null, "raman_active": true, "kinetic_energy": "H 97%", "motion": "turns OH groups"}, {"frequency_cm-1": 935, "symmetry": "Ag", "relative_intensity": null, "raman_active": true, "kinetic_energy": "H 97%", "motion": "turns OH groups"}, {"frequency_cm-1": 963, "symmetry": "Bu (⊥ b)", "relative_intensity": 31, "raman_active": false, "kinetic_energy": "H 98%", "motion": "turns OH groups"}, {"frequency_cm-1": 986, "symmetry": "Ag", "relative_intensity": null, "raman_active": true, "kinetic_energy": "H 98%", "motion": "turns OH groups"}, {"frequency_cm-1": 989, "symmetry": "Au (∥ b)", "relative_intensity": 1, "raman_active": false, "kinetic_energy": "H 97%", "motion": "turns OH groups"}, {"frequency_cm-1": 1011, "symmetry": "Bg", "relative_intensity": null, "raman_active": true, "kinetic_energy": "H 96%", "motion": "turns OH groups"}, {"frequency_cm-1": 3584, "symmetry": "Ag", "relative_intensity": null, "raman_active": true, "kinetic_energy": "H 94%", "motion": "stretches O–H"}, {"frequency_cm-1": 3586, "symmetry": "Bg", "relative_intensity": null, "raman_active": true, "kinetic_energy": "H 94%", "motion": "stretches O–H"}, {"frequency_cm-1": 3594, "symmetry": "Bu (⊥ b)", "relative_intensity": 51, "raman_active": false, "kinetic_energy": "H 94%", "motion": "stretches O–H"}, {"frequency_cm-1": 3596, "symmetry": "Au (∥ b)", "relative_intensity": 52, "raman_active": false, "kinetic_energy": "H 94%", "motion": "stretches O–H"}, {"frequency_cm-1": 3634, "symmetry": "Bu (⊥ b)", "relative_intensity": 52, "raman_active": false, "kinetic_energy": "H 94%", "motion": "stretches O–H"}, {"frequency_cm-1": 3634, "symmetry": "Ag", "relative_intensity": null, "raman_active": true, "kinetic_energy": "H 94%", "motion": "stretches O–H"}, {"frequency_cm-1": 3635, "symmetry": "Au (∥ b)", "relative_intensity": 20, "raman_active": false, "kinetic_energy": "H 94%", "motion": "stretches O–H"}, {"frequency_cm-1": 3641, "symmetry": "Bg", "relative_intensity": null, "raman_active": true, "kinetic_energy": "H 94%", "motion": "stretches O–H"}, {"frequency_cm-1": 3666, "symmetry": "Ag", "relative_intensity": null, "raman_active": true, "kinetic_energy": "H 94%", "motion": "stretches O–H"}, {"frequency_cm-1": 3668, "symmetry": "Bu (⊥ b)", "relative_intensity": 100, "raman_active": false, "kinetic_energy": "H 94%", "motion": "stretches O–H"}, {"frequency_cm-1": 3669, "symmetry": "Bg", "relative_intensity": null, "raman_active": true, "kinetic_energy": "H 94%", "motion": "stretches O–H"}, {"frequency_cm-1": 3670, "symmetry": "Au (∥ b)", "relative_intensity": 12, "raman_active": false, "kinetic_energy": "H 94%", "motion": "stretches O–H"}]}, "structure": {"cell": {"a": 5.716, "b": 6.184, "c": 9.849, "beta": 124.78}, "sites": [["Sr", "4e", 0.2812, 0.0753, 0.746], ["Zn", "2a", 0, 0, 0], ["O", "4e", 0.1415, 0.0314, 0.2473], ["O", "4e", 0.2172, 0.7191, 0.0484], ["O", "4e", 0.3878, 0.2107, 0.0556], ["H", "4e", 0.2906, 0.5755, 0.8093], ["H", "4e", 0.3029, 0.7177, 0.9874], ["H", "4e", 0.2868, 0.1818, 0.469]], "relaxed_in": "r²SCAN", "starting_structure": "a measured one from the Crystallography Open Database"}, "ground_state": {"method": "r²SCAN", "program": "dft", "energy_above_hull_meV_per_atom": 0, "magnetic_order": "none"}, "notes_on_the_results": {"notes": ["The Born charges, as means over directions and each element's atoms, are 2.44 for Sr, 2.24 for Zn, −1.63 for O and 0.44 for H."]}, "run_times": {"this_property": ["r²SCAN DFPT Γ-point phonons, permittivity and Born charges with their ground state (30 atoms, 36 k-points, further k-points of its own for the field's response): 64 s on 16 vCPUs (Intel Xeon)."]}}